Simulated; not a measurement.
{"subject": "Diffusion of one Ta adatom on Au(111) under 1.5% of biaxial compression", "series": ["Adatoms on Au(111) under 1.5% of biaxial compression, in which the adatom changes", "Ta adatoms on Au(111), under strain, in which the biaxial strain changes"], "substrate": "The cell has Au₆₄ and one adatom, in 11.42 × 11.42 Å at 60°, and is 22.6 Å high. It was cut from the fcc crystal (a = 4.101 Å in r²SCAN+rVV10), with close-packed rows along x, and its lowest 32 atoms are held. The clean slab was relaxed in each semilocal method, also from one random shake, which found nothing lower by over 0.02 eV. No other reconstruction was tried, whatever the real face does.", "method": {"r²SCAN+rVV10": "Plane-wave PAW in the DFT code, with a cutoff of 450 eV (the middle of a smooth one), 3 × 3 k-points centred on Γ, Gaussian smearing of 0.15 eV extrapolated to zero, and a dipole correction. Spin is collinear, with a free moment. Each site and saddle is converged to 0.03 eV/Å on DFT's own forces, and each saddle's DFT curvature along its path is negative or nearly zero, unless a doubt says otherwise. Forces had an SCF tolerance of 1e-6 eV an atom, which is looser than the default. Each energy had the default, and the program's search for lower electronic states.", "PBEsol": "Converged in the same way at its own lattice constant (-0.4%), with a cutoff of 420 eV. r²SCAN+rVV10's points didn't give its barriers, so it had a search of its own, from those paths.", "RPBE": "Converged in the same way at its own lattice constant (+2.4%), with a cutoff of 420 eV. r²SCAN+rVV10's points didn't give its barriers, so it had a search of its own, from those paths.", "search": "The learned potential PET-MAD-S v1.6.0, corrected to this case's 49 r²SCAN+rVV10 points, proposed the structures. From 6 unlike places it found 3 sites and traced 4 paths between sites, and 6 exchanges with one surface atom, of which DFT followed the lowest if it came within about 0.6 eV of the hops. Every energy here is DFT's, but which sites a saddle joins, and the stability of each point in other directions, rest on that corrected potential.", "left_out": "The energies have no zero-point or thermal part, and no spin–orbit coupling. The cell is neutral, and the surface has no defects but those named."}, "known_errors": ["No measurement on a strained, capped, alloyed or partly covered metal was compared. Against 87 measured barriers on flat faces, mostly of metals, r²SCAN+rVV10's median error is 26% (0.08 eV), more often too high than too low, which misses our mark of 20%. Between cases that share an adatom or a substrate and differ by over 0.1 eV, it has the right order in 169 of 186 pairs, with a mean error of 47% of the mean difference. The measurements have errors too, and those of different laboratories sometimes differ severalfold. On the 67 that all three have, the median errors are 25% in r²SCAN+rVV10, 26% in PBEsol and 19% in RPBE.", "Against 26 measured adsorption energies of metal atoms, nearly all on metals, r²SCAN+rVV10's median error is 26% (0.53 eV; always guessing the measured median gives 15%), and it binds too strongly in 21. That misses our mark of 10%.", "A harder search from other starts, begun on another potential, was made for 24 random cases of this sort. It changed none of 31 barriers by over 0.03 eV, and 2 more had a value in only one of the searches. Rearranged structures are only met by chance, and it met one over 0.1 eV below the usual search's lowest in 1 of those cases. In one its lowest site was 1.6 eV (20%) higher.", "In 15 random cases on flat metals, two more layers with a finer k-mesh and more vacuum changed barriers by a mean of 0.01 eV (2% of their mean size) and at most 0.03 eV, and adsorption energies by a mean of 0.04 eV (1% or less of their mean size) and at most 0.14 eV. In 1 case the larger cell gave no barrier. In one more the two cells' lowest sites were unlike structures, 2.8 eV apart.", "In 11 random cases on flat metals, a wider cell changed barriers by a mean of 0.01 eV (3% of their mean size) and at most 0.07 eV, and adsorption energies by a mean of 0.04 eV (1% of their mean size) and at most 0.11 eV. In one more the two cells' lowest sites were unlike structures, 1.1 eV apart."], "meanings": "An adsorption energy is from the clean slab and the free atom, and is negative where the atom binds. A barrier for hopping is the highest saddle on the lowest route that was found from the adatom's lowest site to a copy of it, less that site's energy. A structure counts as rearranged, and not as a site, if an atom of the slab has left its place, or if the adatom lies over 2 Å below where it would touch the slab from above (by covalent radii). In an exchange the adatom takes a surface atom's place, and that atom becomes the adatom. Its barrier also counts from the lowest site.", "doubts": ["Some of these results are doubtful; see the notes after them."], "energies_eV": {"barrier for hopping, in the easiest direction": {"r²SCAN+rVV10": 0.049, "RPBE": 0.054}, "barrier for exchange with a surface atom": {"r²SCAN+rVV10": 0.054, "PBEsol": 0.224, "RPBE": 0.028}, "adsorption energy": {"r²SCAN+rVV10": -4.302, "PBEsol": -4.902, "RPBE": -3.703}, "energy after an exchange, from the adatom's lowest site": {"r²SCAN+rVV10": -3.035}}, "not_found": ["PBEsol has no barrier for hopping in the easiest direction, as it didn't converge on a saddle at the top of the path.", "The adsorption energy in the rearranged structure isn't given in r²SCAN+rVV10, as a structure that it uses has a whole endless row of the surface slid along, which only so small a cell allows."], "agreement_between_methods": ["The barrier for hopping spans 0.005 eV among these 2 methods, or 10% of their mean size.", "The adsorption energy spans 1.199 eV among these 3 methods, or 28% of their mean size.", "Of the easiest hop and exchange, exchange is lower in RPBE, while the two lie within 0.02 eV in r²SCAN+rVV10.", "They agree on the sign of each energy that more than one of them gives."], "rates_per_second": {"about": "At 25, 100, 250 and 400 °C, for crossing one copy of that saddle from the site that its barrier counts from, by transition-state theory with no tunnelling or recrossing. The prefactors haven't been checked against measurements, and an error of 0.1 eV in a barrier changes a rate 49-fold at 25 °C and 5.6-fold at 400 °C.", "hopping, in the easiest direction": {"prefactor": "6.2e12, 7.8e12, 1.1e13, 1.4e13 (assumed to be kT/h, so these rates may be tenfold off or more)", "note": "The barrier is under 3 kT from 25 °C in r²SCAN+rVV10 and RPBE. The motion is then no longer by separate hops, and the rate is only a scale.", "r²SCAN+rVV10": "9.2e11, 1.7e12, 3.7e12, 6.0e12", "RPBE": "7.6e11, 1.5e12, 3.3e12, 5.5e12", "fastest_over_slowest": "1.2, 1.2, 1.1, 1.1"}, "exchange with a surface atom": {"prefactor": "6.2e12, 7.8e12, 1.1e13, 1.4e13 (assumed to be kT/h, so these rates may be tenfold off or more)", "note": "The barrier is under 3 kT from 25 °C in r²SCAN+rVV10 and RPBE. The motion is then no longer by separate hops, and the rate is only a scale.", "r²SCAN+rVV10": "7.6e11, 1.5e12, 3.3e12, 5.5e12", "PBEsol": "1.0e9, 7.3e9, 7.6e10, 3.0e11", "RPBE": "2.1e12, 3.3e12, 5.9e12, 8.7e12", "fastest_over_slowest": "2.1e3, 4.4e2, 77, 29"}}, "routes_in_r²SCAN+rVV10": {"barrier for hopping, in the easiest direction": "Routes of this height span the whole plane. On the corrected potential one of them has 4 moves, of 0.8, 0.8, 0.9 and 0.8 Å, and advances by (2.9, 0.0) Å.", "barrier for exchange with a surface atom": "On the corrected potential the Au atom that is pushed out ends 1.9 Å from where the adatom was."}, "sites_and_saddles_in_r²SCAN+rVV10": {"lowest site": {"place": "a bridge", "nearest_neighbours_A": "2 Au at 2.50, 1 Au at 2.68, 1 Au at 2.74", "height_over_the_clean_slab's_outermost_atom_A": 1.68, "most_displaced_atom_of_the_slab": "Au, by 0.38 Å", "adatom's_Bader_charge_e": 1.28, "adatom's_Hirshfeld_moment_muB": 1.17, "cell's_moment_muB": 1.17, "change_in_the_work_function_eV": -0.59, "atoms_around_the_adatom_A": "Ta 0.00 0.00 0.00; Au -0.93 1.47 -1.79; Au 0.81 -1.54 -1.79; Au 2.03 1.17 -1.31; Au -2.08 -1.20 -1.33; Au 0.67 0.39 -4.07; Au 0.70 3.74 -1.64; Au 3.59 -1.27 -1.64"}, "saddle of the hop": {"energy_over_the_lowest_site_eV": 0.049, "place": "0.2 Å from an fcc hollow (above no atom of the second layer)", "nearest_neighbours_A": "2 Au at 2.49, 1 Au at 2.52", "height_over_the_clean_slab's_outermost_atom_A": 1.68, "most_displaced_atom_of_the_slab": "Au, by 0.32 Å", "adatom's_Bader_charge_e": 1.27, "adatom's_Hirshfeld_moment_muB": 1.1, "cell's_moment_muB": 0.99, "change_in_the_work_function_eV": -0.61, "adatom's_rough_share_of_the_motion_along_the_path": 0.39, "atoms_around_the_adatom_A": "Ta 0.00 0.00 0.00; Au -0.22 1.82 -1.68; Au 1.46 -1.11 -1.68; Au -1.79 -1.03 -1.45; Au 2.60 1.50 -1.52; Au -3.06 1.53 -1.63; Au -0.20 -3.42 -1.63"}, "saddle of the exchange": {"energy_over_the_lowest_site_eV": 0.054, "nearest_neighbours_A": "1 Au at 2.47, 2 Au at 2.49", "height_over_the_clean_slab's_outermost_atom_A": 1.68, "most_displaced_atom_of_the_slab": "Au, by 1.32 Å, with its neighbours 1 Ta at 2.47 Å", "adatom's_Bader_charge_e": 1.36, "adatom's_Hirshfeld_moment_muB": 1.05, "cell's_moment_muB": 1.11, "change_in_the_work_function_eV": -0.45, "adatom's_rough_share_of_the_motion_along_the_path": 0.17, "atoms_around_the_adatom_A": "Ta 0.00 0.00 0.00; Au 0.01 -2.41 -0.51; Au -1.62 0.79 -1.72; Au 1.63 0.79 -1.71; Au 0.01 3.16 -1.62; Au -2.74 -1.79 -1.57; Au 2.75 -1.79 -1.57; Au 0.01 -0.16 -4.03"}, "end of the exchange": {"energy_over_the_lowest_site_eV": -3.035, "nearest_neighbours_A": "1 Au at 2.57, 2 Au at 2.75, 3 Au at 2.78, 2 Au at 2.81, 2 Au at 2.97", "height_over_the_clean_slab's_outermost_atom_A": -0.18, "most_displaced_atom_of_the_slab": "Au, by 2.38 Å, with its neighbours 1 Ta at 2.57 Å", "place": "in the place of the atom that it pushed out", "adatom's_Bader_charge_e": 1.75, "adatom's_Hirshfeld_moment_muB": 0.0, "change_in_the_work_function_eV": -0.15, "atoms_around_the_adatom_A": "Ta 0.00 0.00 0.00; Au -1.13 -0.65 2.21; Au 2.73 -0.04 0.29; Au 1.33 2.39 0.29; Au 1.38 -0.87 -2.25; Au -0.06 1.62 -2.25; Au -1.47 -0.85 -2.20; Au 1.32 -2.46 0.28; Au -1.47 2.38 0.28; Au -1.50 -2.55 0.21; Au -2.96 -0.02 0.20; Au 2.79 1.61 -2.26; Au -0.06 -3.35 -2.26; Au -2.93 1.62 -2.26"}, "other site 1": {"energy_over_the_lowest_site_eV": 0.037, "place": "an hcp hollow (above an atom of the second layer)", "nearest_neighbours_A": "1 Au at 2.49, 2 Au at 2.50", "height_over_the_clean_slab's_outermost_atom_A": 1.66, "most_displaced_atom_of_the_slab": "Au, by 0.26 Å", "adatom's_Bader_charge_e": 1.26, "adatom's_Hirshfeld_moment_muB": 1.14, "cell's_moment_muB": 1.06, "change_in_the_work_function_eV": -0.6, "atoms_around_the_adatom_A": "Ta 0.00 0.00 0.00; Au -0.01 -1.88 -1.64; Au 1.63 0.99 -1.61; Au -1.65 0.99 -1.60; Au 2.83 -1.60 -1.60; Au -2.85 -1.60 -1.60; Au -0.01 3.33 -1.61; Au -0.01 0.04 -4.03"}, "other site 2": {"energy_over_the_lowest_site_eV": 0.045, "place": "an fcc hollow (above no atom of the second layer)", "nearest_neighbours_A": "3 Au at 2.50", "height_over_the_clean_slab's_outermost_atom_A": 1.69, "most_displaced_atom_of_the_slab": "Au, by 0.26 Å", "adatom's_Bader_charge_e": 1.27, "adatom's_Hirshfeld_moment_muB": 1.1, "cell's_moment_muB": 0.99, "change_in_the_work_function_eV": -0.62, "atoms_around_the_adatom_A": "Ta 0.00 0.00 0.00; Au -1.63 -0.96 -1.63; Au 0.02 1.89 -1.63; Au 1.66 -0.96 -1.60; Au -2.82 1.63 -1.62; Au 0.02 -3.29 -1.63; Au 2.87 1.63 -1.63"}, "rearranged structure": {"energy_over_the_lowest_site_eV": -2.454, "nearest_neighbours_A": "2 Au at 2.74, 2 Au at 2.76, 1 Au at 2.78, 1 Au at 2.79, 2 Au at 2.81, 1 Au at 2.83", "height_over_the_clean_slab's_outermost_atom_A": -0.2, "most_displaced_atom_of_the_slab": "Au, by 2.72 Å, with its neighbours 1 Au at 2.66, 1 Au at 2.69, 1 Au at 2.74 Å", "adatom's_Bader_charge_e": 1.7, "adatom's_Hirshfeld_moment_muB": 0.0, "change_in_the_work_function_eV": -0.13, "atoms_around_the_adatom_A": "Ta 0.00 0.00 0.00; Au 1.42 0.76 -2.22; Au -1.43 0.77 -2.21; Au -1.35 -2.35 0.51; Au -0.03 -1.72 -2.17; Au 1.38 2.38 0.39; Au -1.39 2.39 0.39; Au 2.78 -0.01 0.39; Au -2.79 -0.01 0.37; Au 1.43 -2.41 0.34; Au -0.01 3.26 -2.21; Au -2.87 -1.71 -2.19; Au 2.86 -1.70 -2.22"}}, "in_the_other_searches": {"PBEsol": {"lowest site": {"place": "a bridge", "nearest_neighbours_A": "2 Au at 2.47, 1 Au at 2.68, 1 Au at 2.74", "size_of_the_adatom's_moment_muB": 0.36}}, "RPBE": {"lowest site": {"place": "a bridge", "nearest_neighbours_A": "2 Au at 2.52, 1 Au at 2.68, 1 Au at 2.75", "size_of_the_adatom's_moment_muB": 0.79}, "saddle of the easiest hop": {"place": "an hcp hollow (above an atom of the second layer)", "nearest_neighbours_A": "2 Au at 2.51, 1 Au at 2.52", "size_of_the_adatom's_moment_muB": 0.84}}}, "clean_surface": {"work_function_eV": {"r²SCAN+rVV10": 5.19, "PBEsol": 5.24, "RPBE": 4.95}, "top_layer's_d_band_centre_from_the_Fermi_level_eV": {"r²SCAN+rVV10": {"Au": -3.74}}}, "free_atom": {"moment_muB": {"r²SCAN+rVV10": 3.0, "PBEsol": 3.0, "RPBE": 3.0}}, "notes_on_the_results": {"doubts": ["RPBE converged on a lower saddle than the one given, which the search's last paths don't include, so it may have missed a lower route.", "RPBE converged on a lower minimum than the one given, which the search's last paths don't include, so it may have missed a lower site.", "The search met a structure in which the atom has gone beneath the surface, or displaced or reacted with its atoms, and which is 2.45 eV lower in r²SCAN+rVV10, 2.43 eV lower in PBEsol and 3.04 eV lower in RPBE. So any barriers are those of a metastable adatom, and the barrier to that structure, which wasn't calculated, may be lower."]}, "run_times": ["r²SCAN+rVV10 relaxation of a bulk metal in the DFT code (1 atoms): 8 s on 8 vCPUs (AMD EPYC).", "r²SCAN+rVV10 relaxation of a clean slab (64 atoms): 371 s on 16 vCPUs (AMD EPYC).", "search for sites and paths on the learned potential PET-MAD-S v1.6.0 (65 atoms): 305 s on 8 vCPUs (Intel Xeon).", "r²SCAN+rVV10 single points that steer the search in the DFT code, 9 runs (65 atoms): 12 to 27 s each on one H100.", "search for sites and paths on the learned potential PET-MAD-S v1.6.0, corrected to the DFT points so far, 15 runs (65 atoms): 293 to 849 s each on 8 vCPUs (AMD EPYC, Intel Xeon).", "r²SCAN+rVV10 points that settle a minimum, and its search for lower states, in the DFT code, 5 runs (65 atoms): 36 to 50 s each on one H100.", "r²SCAN+rVV10 points that settle a saddle, and its search for lower states, in the DFT code, 7 runs (65 atoms): 43 to 84 s each on one H100.", "r²SCAN+rVV10 single point of a clean slab, with the search for lower states, in the DFT code (64 atoms): 568 s on 16 vCPUs (Intel Xeon 6975P-C).", "r²SCAN+rVV10 states of a free atom in the DFT code (1 atoms): 49 s on 8 vCPUs (AMD EPYC).", "PBEsol relaxation of a bulk metal in the DFT code (1 atoms): 7 s on 8 vCPUs (AMD EPYC).", "PBEsol relaxation of a clean slab, 2 runs (64 atoms): 19 to 300 s each on 16 vCPUs (AMD EPYC).", "PBEsol single point of a clean slab, with the search for lower states, in the DFT code (64 atoms): 300 s on 16 vCPUs (AMD EPYC).", "PBEsol states of a free atom in the DFT code (1 atoms): 16 s on 8 vCPUs (AMD EPYC).", "PBEsol points that settle a minimum, and its search for lower states, in the DFT code, 6 runs (65 atoms): 31 to 51 s each on one H100.", "PBEsol points that settle a saddle, and its search for lower states, in the DFT code, 5 runs (65 atoms): 60 to 90 s each on one H100.", "PBEsol single points that steer the search in the DFT code, 2 runs (65 atoms): 17 to 19 s each on one H100.", "RPBE relaxation of a bulk metal in the DFT code (1 atoms): 7 s on 8 vCPUs (AMD EPYC).", "RPBE relaxation of a clean slab, 2 runs (64 atoms): 24 to 245 s each on 16 vCPUs (AMD EPYC).", "RPBE single point of a clean slab, with the search for lower states, in the DFT code (64 atoms): 828 s on 16 vCPUs (Intel Xeon).", "RPBE states of a free atom in the DFT code (1 atoms): 17 s on 8 vCPUs (AMD EPYC).", "RPBE points that settle a minimum, and its search for lower states, in the DFT code, 8 runs (65 atoms): 33 to 57 s each on one H100.", "RPBE points that settle a saddle, and its search for lower states, in the DFT code, 6 runs (65 atoms): 39 to 83 s each on one H100.", "RPBE single points that steer the search in the DFT code, 6 runs (65 atoms): 11 to 24 s each on one H100."]}